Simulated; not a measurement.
{"formula": "LaRhPdSnSb", "space_group": "P4/nmm", "property": "Mössbauer parameters", "of": {"nucleus": "121Sb"}, "method": {"name": "r²SCAN", "program": "dft", "known_error": "In our tests its isomer shifts missed 16 measured ones by 0.5 mm/s on average, and its quadrupole couplings missed 83 measured ones of various elements, three of them Sb's, by 10% in the median."}, "notes": ["The parameters are for atoms at rest. Velocities are for the γ ray of 37.13 keV. The coupling is eQVzz, for the ground level's tabulated quadrupole moment Q of −543 mb (Stone, IAEA, INDC(NDS)-0833, 2021).", "The hyperfine field rests on the calculated magnetic order, leaves out its orbital and dipolar parts, and isn't given as a value. At Sb in Pd₂MnSb it was 15% too large (Phys. Rev. C 13, OSTI 7362589).", "The isomer shift is against InSb, from the density at the nucleus by a straight line that is fitted to the measured shifts of 16 sites. In our tests that line put InSb itself at +0.47 mm/s, and not at zero. How well it ranks similar crystals hasn't been tested.", "Spin–orbit coupling is left out, which can move the gradients at and beside Sn and Sb. In our tests it moved some heavy elements' by next to nothing, and Bi's in Bi₂Se₃ by over half.", "The gradients are those of the magnetic state, whose order, uneven filling of the orbitals or slight distortion can give a site a gradient or an asymmetry that the structure's symmetry forbids.", "The remaining notes are on the crystal's structure and ground state.", "The magnetic orders were compared without spin–orbit coupling, which is strong on Rh, and can change which is lowest."], "caution": "The crystal's structure or ground state is in some doubt; see the notes after the results.", "structure": {"origin_choice": 2, "cell": {"a": 4.482, "c": 11.027}, "sites": [["La", "2c", 0.25, 0.25, 0.2382], ["Rh", "2a", 0.75, 0.25, 0], ["Pd", "2c", 0.25, 0.25, 0.6367], ["Sn", "2b", 0.75, 0.25, 0.5], ["Sb", "2c", 0.25, 0.25, 0.8734]], "relaxed_in": "r²SCAN", "starting_structure": "a calculated one from the Open Quantum Materials Database"}, "values": {"sites": {"Sb": {"isomer_shift_mm_per_s": 2.12, "quadrupole_coupling_mm_per_s": -0.34, "Vzz_1e21_V_per_m2": 0.78, "asymmetry": 0, "Vzz_axis": "along c (towards a neighbouring Pd)", "contact_hyperfine_field_T": null}}}, "ground_state": {"method": "r²SCAN", "program": "dft", "energy_above_hull_meV_per_atom": 33, "magnetic_order": "ferromagnetic", "kind_of_order_is_decided_in_this_method": false}, "notes_on_the_results": {"notes": ["At Sb the calculation gives a contact hyperfine field of +4.3 T, counted as positive along the crystal's net spin moment.", "By Löwdin's projections, Sb's valence shell holds 1.49 s and 3.48 p electrons, of which the p orbital along the axis of Vzz holds 1.15 electrons, and the two across it 1.16 each on average. These counts move charge from anions to cations, so they compare only between sites with like neighbours, and to about 0.03 electron. In our tests an imbalance of under 0.2 electron followed the gradient poorly. In a few test crystals an s electron was worth about −19 mm/s of shift, and a p electron +1.", "The remaining notes are on the crystal's structure and ground state.", "The magnetic order is undecided, since the lowest states are too close to rank with confidence. DFT often gives a metal weak moments that the real one lacks, so this one's may not be real."]}, "run_times": {"this_property": ["r²SCAN single point with electric field gradients, 2 runs (10 atoms, spin-polarised): 33 s (784 k-points) and 64 s (1,690 k-points) on 16 vCPUs (AMD EPYC).", "r²SCAN single point (10 atoms, 512 k-points, spin-polarised): 29 s on 16 vCPUs (AMD EPYC).", "Together these used 34 vCPU-minutes."]}}